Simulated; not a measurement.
{"formula": "ZnCoF5", "space_group": "P-1", "property": "magnetic ground state among collinear orders", "method": {"name": "r²SCAN+U (U = 2.3 eV on Co)", "program": "dft", "known_error": "On oxides and halides with a U in our tests, it told rightly whether a magnet has a net moment or is an antiferromagnet in 158 of 184, missed measured ordered moments by 0.3 μB on average, and gave an order to 10 of 11 that really have none. Its competing phases and elements may have used any of our builds. Put on one zero, their energies agreed within 0.13 meV per atom in nine of ten, but about one magnetic run in fifty ended in another state."}, "notes": ["The moments are spins alone, and a site's is that within a sphere whose radius is about 0.4 of its atom's shortest bond.", "A label such as Co1 counts that element's sites, in the structure's order.", "In our tests on five chlorides and bromides, the gap in r²SCAN with a U was up to 1.5 eV too narrow. We have tested no fluoride, whose gap may be several eV too narrow."], "caution": "Some of these results are doubtful; see the notes after them.", "structure": {"cell": {"a": 5.132, "b": 5.308, "c": 7.204, "alpha": 109.78, "beta": 96.46, "gamma": 107.99}, "sites": [["Zn", "2i", 0.4652, 0.2374, 0.7644], ["Co", "1a", 0, 0, 0], ["Co", "1g", 0, 0.5, 0.5], ["F", "2i", 0.1142, 0.8728, 0.7407], ["F", "2i", 0.1798, 0.3608, 0.6521], ["F", "2i", 0.2717, 0.9059, 0.1204], ["F", "2i", 0.292, 0.3539, 0.0372], ["F", "2i", 0.3482, 0.7125, 0.4508]], "relaxed_in": "r²SCAN+U (U = 2.3 eV on Co)", "starting_structure": "a calculated one from the Alexandria database"}, "values": {"magnetic_order": "antiferromagnetic", "kind_of_order_is_decided_in_this_method": true, "net_moment_μB_per_formula_unit": 0.0, "site_moments_μB": {"Co1": [3.11, -3.11], "Co2": [3.1, -3.1], "F2": [0.15, -0.15], "F3": [0.15, -0.15], "F4": [0.08, -0.08], "F5": [0.08, -0.08]}, "list_of_orders": [{"order": "the ground state's order (spins opposed in all of the Co1–Co2 pairs at 3.68 Å, all of the Co1–Co1 pairs at 5.13 Å, all of the Co1–Co2 pairs at 5.15 Å and none of the Co1–Co1 pairs at 5.31 Å)", "energy_meV_per_magnetic_atom": -19.3}, {"order": "spins opposed in all of the Co1–Co2 pairs at 3.68 Å, all of the Co1–Co1 pairs at 5.13 Å, none of the Co1–Co2 pairs at 5.15 Å and all of the Co1–Co1 pairs at 5.31 Å", "energy_meV_per_magnetic_atom": -18.9}, {"order": "spins opposed in all of the Co1–Co2 pairs at 3.68 Å, none of the Co1–Co1 pairs at 5.13 Å, none of the Co1–Co2 pairs at 5.15 Å and all of the Co1–Co1 pairs at 5.31 Å", "energy_meV_per_magnetic_atom": -18.4}, {"order": "parallel spins", "energy_meV_per_magnetic_atom": 0}]}, "ground_state": {"method": "r²SCAN+U", "program": "dft", "energy_above_hull_meV_per_atom": 33}, "notes_on_the_results": {"notes": ["By their coarse meshes of k-points, the list's energies can be several meV off.", "Spins are opposed in all of the Co1–Co2 pairs at 3.68 Å and in all of the Co1–Co1 pairs at 5.13 Å. The spins form alternating (1 0 −2) layers, 3.1 Å apart.", "This is the lowest state found from 13 collinear starts. The list's distances and energies, per Co, are from rougher runs with fewer k-points, on the structure relaxed from parallel spins. With the full k-points, and relaxed only where that promised a gain, this state lies 19.3 meV per Co below parallel spins. Relaxing this order promised next to no gain, so its structure is the one to which the parallel start relaxed. The list leaves out further states, from −17.6 up.", "The electrons with a U may settle in several states, and this is the lowest that a search found in this cell."]}}